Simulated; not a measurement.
{"formula": "InTiS2", "space_group": "C2/m", "property": "electric field gradients and quadrupole couplings", "method": {"name": "r²SCAN", "program": "dft", "known_error": "In our tests on 74 crystals, 83 quadrupole couplings of various elements lay typically 10% from the measured ones, and within 25% four times in five, though small ones can be far off."}, "notes": ["The gradients are for atoms at rest. Vzz is the tensor's principal value of largest size. A coupling is the size of eQVzz/h, for the isotope's tabulated quadrupole moment Q (Stone, IAEA, INDC(NDS)-0833, 2021).", "Spin–orbit coupling is left out, which can move the gradients at and beside In. In our tests it moved some heavy elements' by next to nothing, and Bi's in Bi₂Se₃ by over half."], "caution": "Some of these results are doubtful; see the notes after them.", "values": {"sites": {"In": {"Vzz_1e21_V_per_m2": 12.4, "asymmetry": 0.72, "Vzz_axis": "at 33° to its shortest bond (to S)", "isotope": "115In", "quadrupole_coupling_size_MHz": 232, "highest_NQR_line_MHz": 36.9}, "Ti": {"Vzz_1e21_V_per_m2": -2.01, "asymmetry": 0.24, "isotope": "49Ti", "quadrupole_coupling_size_MHz": 12.0, "highest_NQR_line_MHz": 2.56}, "S": {"Vzz_1e21_V_per_m2": 1.12, "asymmetry": 0.81, "isotope": "33S", "quadrupole_coupling_size_MHz": 1.87, "highest_NQR_line_MHz": 1.03}}}, "structure": {"cell": {"a": 5.887, "b": 3.416, "c": 8.436, "beta": 101.93}, "sites": [["In", "2a", 0, 0, 0], ["Ti", "2c", 0, 0, 0.5], ["S", "4i", 0.3847, 0, 0.6742]], "relaxed_in": "r²SCAN", "starting_structure": "a calculated one from the Alexandria database"}, "ground_state": {"method": "r²SCAN", "program": "dft", "energy_above_hull_meV_per_atom": 43, "magnetic_order": "none"}, "notes_on_the_results": {"notes": ["By Löwdin's projections, In's p orbital along the axis of Vzz holds 0.31 electrons, and the two across it 0.52 each on average. These counts move charge from anions to cations, so they compare only between sites with like neighbours, and to about 0.03 electron. In our tests such counts followed large changes of a gradient, but not always those of about 10%.", "At Ti and S, a coarser mesh of k-points may change the gradient by up to a quarter, or by 0.04 × 10²¹ V/m² where it is small.", "Where the asymmetry is near 1, Vzz's sign and axis say little.", "The remaining notes are on the crystal's structure and ground state.", "Another structure of this formula, one from Alexandria in space group R-3m, lies 24 meV per atom below the crystal."]}, "run_times": {"this_property": ["r²SCAN single point with electric field gradients, 2 runs (4 atoms): 28 s (4,704 k-points) and 46 s (12,150 k-points) on 16 vCPUs (Intel Xeon).", "r²SCAN single point (4 atoms, 2,592 k-points): 23 s on 16 vCPUs (Intel Xeon).", "Together these used 26 vCPU-minutes."]}}